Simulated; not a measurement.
{"formula": "RaHAt", "space_group": "P4/nmm", "property": "electric field gradients and quadrupole couplings", "method": {"name": "r²SCAN+rVV10", "program": "dft", "known_error": "In our tests on 74 crystals, 83 quadrupole couplings of various elements lay typically 10% from the measured ones, and within 25% four times in five, though small ones can be far off."}, "notes": ["The gradients are for atoms at rest. Vzz is the tensor's principal value of largest size. A coupling is the size of eQVzz/h, for the isotope's tabulated quadrupole moment Q (Stone, IAEA, INDC(NDS)-0833, 2021).", "Spin–orbit coupling is left out, which can move the gradients at and beside At. In our tests it moved some heavy elements' by next to nothing, and Bi's in Bi₂Se₃ by over half.", "We haven't compared a gradient at Ra and At with measurement, so the known error doesn't cover it.", "Our tests had no ²H.", "The remaining notes are on the crystal's structure and ground state.", "Nearly all the compounds of At and Ra from which the hull is built are copies of like elements' compounds, so a missing competing phase is likelier than usual.", "Spin–orbit coupling, left out unless a result names it, is strong in At. In our r²SCAN tests it raised four astatides' formation energies by 0.2 eV per At atom, lowered KAtF₄'s by as much, and narrowed the astatides' gaps by up to 0.9 eV.", "The gap in r²SCAN+rVV10 is typically 20 to 30% too narrow, by our tests.", "With spin–orbit coupling a gap in r²SCAN+rVV10 is usually too narrow, so it needn't be nearer the real one than the gap without."], "structure": {"origin_choice": 2, "cell": {"a": 4.925, "c": 7.991}, "sites": [["Ra", "2c", 0.25, 0.25, 0.1682], ["H", "2a", 0.75, 0.25, 0], ["At", "2c", 0.25, 0.25, 0.6574]], "relaxed_in": "r²SCAN+rVV10", "starting_structure": "a guess, made by putting other elements into another crystal's structure, with its cell estimated from like compounds, by learned potentials and a fit to DFT's volumes"}, "values": {"sites": {"Ra": {"Vzz_1e21_V_per_m2": 11.2, "asymmetry": 0.0}, "H": {"Vzz_1e21_V_per_m2": -0.061, "asymmetry": 0.0, "Vzz_axis": "along c", "isotope": "2H", "quadrupole_coupling_size_MHz": 0.0042, "highest_NQR_line_MHz": 0.0032}, "At": {"Vzz_1e21_V_per_m2": 4.33, "asymmetry": 0.0}}}, "ground_state": {"method": "r²SCAN+rVV10", "program": "dft", "energy_above_hull_meV_per_atom": 0, "magnetic_order": "none"}, "run_times": {"this_property": ["r²SCAN+rVV10 single point with electric field gradients (6 atoms, 192 k-points): 27 s on 4 vCPUs (Intel Xeon)."]}}